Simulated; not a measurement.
{"formula": "Zr3GaO", "space_group": "Cmcm", "property": "plasma frequency and Fermi velocity", "method": {"name": "r²SCAN", "program": "The DFT code and BoltzTraP2 26.3.1", "known_error": "In our tests on 28 metals, its plasma frequencies missed the measured ones by 13% in the median and were mostly too high, most of all in the magnets Fe and FeSn, at 1.7 and 2.6 times the measured."}, "notes": ["BoltzTraP2 interpolated the bands from 551 irreducible k-points. The sums over the Fermi surface are at 300 K, without spin–orbit coupling. The plasma frequency is Drude's, unscreened. All electrons are taken to have one mean free path λ, which isn't calculated. Correlations that make electrons heavier are left out."], "structure": {"cell": {"a": 3.482, "b": 11.176, "c": 8.711}, "sites": [["Zr", "4c", 0, 0.0546, 0.25], ["Zr", "8f", 0, 0.368, 0.0502], ["Ga", "4c", 0, 0.7471, 0.25], ["O", "4a", 0, 0, 0]], "relaxed_in": "r²SCAN", "starting_structure": "a calculated one from the Alexandria database"}, "values": {"plasma_frequency_eV": 3.35, "rms_fermi_velocity_1e5_m_per_s": 3.86, "resistivity_times_mean_free_path_1e-16_ohm_m2": 18.1, "lowest_plasma_frequency_eV": 1.83, "highest_plasma_frequency_eV": 4.75, "resistivity_times_mean_free_path_along_best_axis_1e-16_ohm_m2": 9.52, "resistivity_times_mean_free_path_along_worst_axis_1e-16_ohm_m2": 53.0}, "ground_state": {"method": "r²SCAN", "program": "dft", "energy_above_hull_meV_per_atom": 0, "magnetic_order": "none"}, "notes_on_the_results": {"notes": ["The plasma frequency is 4.75 eV along a, 2.79 along c and 1.83 along b, with a root mean square of 3.35.", "The resistivity times λ is 9.52 × 10⁻¹⁶ Ω m² along a, 23.7 along c and 53.0 along b, with a harmonic mean of 18.1."]}, "run_times": {"this_property": ["r²SCAN single point with band energies, 5 runs (10 atoms, 288 k-points): from 7 s (bands at 88 k-points) to 18 s (bands at 551 k-points) on 16 vCPUs (AMD EPYC), summing to 66 s.", "BoltzTraP2, band interpolation and Boltzmann transport, 3 runs (10 atoms, 8 bands): from 4 s (88 irreducible k-points) to 4 s (551 irreducible k-points) on 4 vCPUs (AMD EPYC), summing to 12 s.", "Together these used 18 vCPU-minutes."]}}